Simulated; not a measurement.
{"formula": "Ti3Ta2Mo", "space_group": "P-1", "property": "plasma frequency and Fermi velocity", "method": {"name": "r²SCAN", "program": "The DFT code and BoltzTraP2 26.3.1", "known_error": "In our tests on 28 metals, its plasma frequencies missed the measured ones by 13% in the median and were mostly too high, most of all in the magnets Fe and FeSn, at 1.7 and 2.6 times the measured."}, "notes": ["The sums over the Fermi surface are at 300 K, without spin–orbit coupling. The plasma frequency is Drude's, unscreened. All electrons are taken to have one mean free path λ, which isn't calculated. Correlations that make electrons heavier are left out."], "caution": "Some of these results are doubtful; see the notes after them.", "values": {"plasma_frequency_eV": 3.08, "rms_fermi_velocity_1e5_m_per_s": 2.21, "resistivity_times_mean_free_path_1e-16_ohm_m2": 12.7, "lowest_plasma_frequency_eV": 2.96, "highest_plasma_frequency_eV": 3.19, "resistivity_times_mean_free_path_along_best_axis_1e-16_ohm_m2": 11.6, "resistivity_times_mean_free_path_along_worst_axis_1e-16_ohm_m2": 14.0}, "structure": {"cell": {"a": 5.332, "b": 5.35, "c": 7.371, "alpha": 98.9, "beta": 97.08, "gamma": 95.51}, "sites": [["Ti", "2i", 0.1013, 0.4613, 0.1962], ["Ti", "2i", 0.1552, 0.1031, 0.8808], ["Ti", "2i", 0.3772, 0.0467, 0.2695], ["Ta", "2i", 0.1321, 0.7904, 0.5347], ["Ta", "2i", 0.375, 0.3767, 0.6276], ["Mo", "2i", 0.38, 0.6906, 0.9557]], "relaxed_in": "r²SCAN", "starting_structure": "a calculated one from the Alexandria database"}, "ground_state": {"method": "r²SCAN", "program": "dft", "energy_above_hull_meV_per_atom": 78, "magnetic_order": "none"}, "notes_on_the_results": {"notes": ["The plasma frequency is 3.19 eV along c, 3.08 at 13° from [110] and 2.96 at 5° from [1−10], with a root mean square of 3.08. On their own k-mesh, these sums have 1.27 states per eV and atom at the Fermi level.", "The resistivity times λ is 11.6 × 10⁻¹⁶ Ω m² at 2° from the normal to the ab plane, 12.7 at 12° from [110] and 14.0 at 13° from [1−10], with a harmonic mean of 12.7.", "A check of the slopes at some points suggests that the interpolation makes the plasma frequency about 3% too low."]}, "run_times": {"this_property": ["r²SCAN single point with band energies, 22 runs (12 atoms, 240 k-points): from 19 s (bands at 320 k-points) to 1.8 min (bands at 1,156 k-points) on 16 vCPUs (AMD EPYC), summing to 14 min.", "BoltzTraP2, band interpolation and Boltzmann transport, 3 runs (12 atoms): from 3 s (11 bands, 190 irreducible k-points) to 10 s (12 bands, 1,446 irreducible k-points) on 4 vCPUs (AMD EPYC), summing to 17 s.", "BoltzTraP2, band interpolation and Boltzmann transport, 2 runs (12 atoms, 12 bands): 46 s (4,202 irreducible k-points) and 5.7 min (11,564 irreducible k-points) on 32 vCPUs.", "Together these used 7.3 vCPU-hours."]}}